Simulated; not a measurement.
{"formula": "LaY2In9", "space_group": "P4/mmm", "property": "optical response and colour of a metal", "method": {"name": "r²SCAN", "program": "dft", "known_error": "In our tests on 21 metals, its reflectance near 633 nm missed the measured one by 4 percentage points in the median, but by 19 to 28 in copper, TiN and AuAl₂, and in an earlier test by 38 in VN."}, "notes": ["The spectrum is that of independent particles, without local fields or spin–orbit coupling. The free electrons' damping isn't calculated, but taken as 0.1 eV. The transitions between bands are smeared by 0.1 eV, and their lifetimes, which would smooth peaks and dips, are left out.", "A reflectance is a flat surface's at normal incidence, and the colour is that of its mirror reflection in daylight. They and ε are means over polarisations. The film is free-standing and has that mean ε, and the sunlight is AM1.5G. The sphere is far smaller than the wavelength, and a value for a range is a mean over photon energy.", "r²SCAN misplaces the f levels of La, so the transitions from or to them are unreliable.", "The lowest plasmon is taken as the first energy at which ε₁ rises through zero with an ε₂ under 2, or under 5 if that zero is sharp. The strongest peak of energy loss can lie far higher. Over 8 eV ε₁ often grazes zero, so the plasmon can be many eV wide, and another zero could have counted. Its energy hasn't been tested against measurement."], "values": {"unscreened_plasma_energy_of_free_electrons_eV": 5.53, "polarisation_of_plasmon_and_onset": "none, as they are those of the mean ε", "lowest_plasmon_eV": 12.03, "interband_onset_eV": null, "reflectance_percent": {"450 nm": 70, "550 nm": 72, "633 nm": 73, "650 nm": 72}, "permittivity_at_633_nm": {"ε1": -18, "ε2": 28}, "interband_ε2": {"0.5 eV": 61, "0.75 eV": 25, "1 eV": 37, "1.25 eV": 42, "1.5 eV": 38, "2 eV": 25, "3 eV": 8.6, "5 eV": 7.3}, "plasmonic_quality_−ε1/ε2_at_633_nm": 0.67, "colour_CIELAB": {"L*": 88, "a*": -1, "b*": 2, "C*": 2}, "sunlight_absorbed_by_an_opaque_piece_percent": 29, "daylight_through_a_10_nm_film_percent": 18, "width_of_hyperbolic_range_eV": 0.0, "absorption_of_a_small_sphere_in_water_um2_per_um3": {"400 to 700 nm": 14, "700 to 1350 nm": 3.5}, "mean_interband_ε2_from_800_to_2500_nm": 38}, "structure": {"cell": {"a": 4.67, "c": 13.976}, "sites": [["La", "1a", 0, 0, 0], ["Y", "2g", 0, 0, 0.3379], ["In", "1c", 0.5, 0.5, 0], ["In", "2e", 0, 0.5, 0.5], ["In", "2h", 0.5, 0.5, 0.3353], ["In", "4i", 0, 0.5, 0.1734]], "relaxed_in": "r²SCAN", "starting_structure": "a calculated one from the Alexandria database"}, "ground_state": {"method": "r²SCAN", "program": "dft", "energy_above_hull_meV_per_atom": 2, "magnetic_order": "none"}, "notes_on_the_results": {"notes": ["The free electrons' plasma energy is 5.53 eV (5.5 across c and 5.6 along c). With the transitions between bands, the lowest plasmon lies at 12.03 eV, where the mean ε₁ rises through zero and ε₂, with the free electrons' part, is 0.16.", "Up to 8 eV, the mean ε₂ of the transitions between bands has a local peak of 43 at 1.2 eV. It is already over 1 at 0.3 eV, the lowest energy that is looked at, so no onset is given. A clear window, in which it stays under 1 just above the plasmon, is looked for only where the plasmon lies under 5 eV.", "The absorption of a small sphere of it in water has no strong, clear peak between 0.5 and 5 eV, but rises to 70 μm² per μm³ by 5 eV. The sphere's plasmon needs ε₁ near −3.5 and a small ε₂."]}, "run_times": {"this_property": ["r²SCAN single point with independent-particle optics (12 atoms, 196 k-points, 98-point k-mesh for the optics, 185 bands, k·p interpolation between the k-points): 2.0 min on 4 vCPUs (AMD EPYC)."]}}